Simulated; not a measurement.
{"formula": "FePd3Pt12", "space_group": "P4/mmm", "property": "electric field gradients and quadrupole couplings", "method": {"name": "r²SCAN", "program": "dft", "known_error": "In our tests on 74 crystals, none a known magnet or with a U, 83 quadrupole couplings lay typically 10% from the measured ones, but small ones can be far off, and in four salts with nearly degenerate d orbitals Fe's Mössbauer splittings were mostly 1.6 to 3 times too large."}, "notes": ["Spin–orbit coupling is left out, which can move the gradients at and beside Pt. In our tests it moved some heavy elements' by next to nothing, and Bi's in Bi₂Se₃ by over half.", "The gradients are those of the magnetic state, whose order, uneven filling of the orbitals or slight distortion can give a site a gradient or an asymmetry that the structure's symmetry forbids.", "The remaining notes are on the crystal's structure and ground state.", "r²SCAN puts the magnetic metals Cr, Fe and Co too low in energy beside many of their compounds, so one that has been made can seem unstable, most of all where that element is among its competing phases.", "r²SCAN can give a metal moments that are too large, or that the real one lacks, and can choose the wrong order."], "caution": "Some of these results are doubtful; see the notes after them.", "structure": {"cell": {"a": 3.918, "c": 15.684}, "sites": [["Fe", "1a", 0, 0, 0], ["Pd", "1b", 0, 0, 0.5], ["Pd", "2g", 0, 0, 0.2483], ["Pt", "1c", 0.5, 0.5, 0], ["Pt", "1d", 0.5, 0.5, 0.5], ["Pt", "2h", 0.5, 0.5, 0.2475], ["Pt", "4i", 0, 0.5, 0.1201], ["Pt", "4i", 0, 0.5, 0.3745]], "relaxed_in": "r²SCAN", "starting_structure": "a calculated one from the Alexandria database"}, "values": {"sites": null}, "ground_state": {"method": "r²SCAN", "program": "dft", "energy_above_hull_meV_per_atom": 3, "magnetic_order": "ferromagnetic"}, "notes_on_the_results": {"notes": ["The gradients are for atoms at rest. Vzz is the tensor's principal value of largest size, in 10²¹ V/m², and η its asymmetry. A site's number counts its element's sites in the structure's order. None is given as a value, since a gradient at Pt didn't settle.", "At Pt1, Vzz = −6.62 along c and η = 0.", "At Pt2, Vzz = +1.57 along c and η = 0.", "The gradient at Pt3 didn't settle, since its Vzz of about +0.07 changes by 0.18 on a coarser mesh of k-points.", "At Pt4, Vzz = −2.69 at right angles to c and η = 0.40. A coarser mesh of k-points changes it by 7%.", "At Pt5, Vzz = +1.12 at right angles to c and η = 0.04. A coarser mesh of k-points changes it by 15%.", "By Löwdin's projections, Pt1's d orbitals hold 8.96 electrons, and dxy + dx²−y² − (dxz + dyz)/2 − dz² is +0.07, with z along the axis of Vzz; Pt2's d orbitals hold 8.94 electrons, and dxy + dx²−y² − (dxz + dyz)/2 − dz² is +0.07, with z along the axis of Vzz; Pt4's d orbitals hold 8.97 electrons, and dxy + dx²−y² − (dxz + dyz)/2 − dz² is +0.07, with z along the axis of Vzz. These counts move charge from anions to cations, so they compare only between sites with like neighbours, and to about 0.03 electron. A positive imbalance makes Vzz more positive, but uneven p orbitals, which aren't counted, often outweigh it.", "Vzz at other sites: Fe −1.22, Pd1 +0.70, Pd2 −1.60.", "At another element's site that isn't called unsure, a coarser mesh of k-points may change the gradient by up to a quarter, or by 0.04 × 10²¹ V/m² where it is small."]}, "run_times": {"this_property": ["r²SCAN single point with electric field gradients, 2 runs (16 atoms, spin-polarised, 800 eV cutoff): 4.5 min (392 k-points) and 7.2 min (768 k-points) on 16 vCPUs (Intel Xeon).", "r²SCAN single point (16 atoms, 1,152 k-points, spin-polarised): 3.6 min on 16 vCPUs (Intel Xeon).", "Together these used 4.1 vCPU-hours."]}}